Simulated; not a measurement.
{"formula": "Sr3Pt2Si2", "space_group": "Immm", "property": "relaxed structure and formation energy", "method": {"name": "r²SCAN", "program": "our DFT code", "known_error": "On alloys and other crystals with few anions or none in our tests, it missed measured formation enthalpies by 0.05 eV per atom and volumes by 1.5% on average. Its competing phases and elements may have used any of our builds. Put on one zero, their energies agreed within 0.13 meV per atom in nine of ten, but about one magnetic run in fifty ended in another state."}, "notes": ["A learned potential took the relaxation's first steps, and DFT finished it. No distortion of lower symmetry was looked for, except any that an order of spins or orbitals brings, so the crystal may be unstable against one.", "The values with spin–orbit coupling rest on a further run, with no atom moved. All the others leave it out. In our tests on six compounds, our DFT code and VASP differed by 0.01 eV per atom on average in the coupling's effect on the formation energy.", "The hull is built from a list of measured and predicted phases of these elements, in the same method. Most of those were relaxed by a learned potential and then loosely by DFT, which in a few left the potential's cell as it was.", "In our tests the cohesive energies of 22 transition metals missed by 0.4 eV per atom on average, and a compound carries its elements' errors in proportion.", "The states at the Fermi level are averaged over about 0.1 eV.", "A label such as Sr1 counts that element's sites, in the structure's order.", "The formation energy is relative to fcc Sr (ferromagnetic in r²SCAN, unlike the real metal; the moments lower that metal by about 8 meV per Sr atom), fcc Pt and diamond Si.", "Our list of phases has no other structure of this formula, so none was compared."], "structure": {"cell": {"a": 4.18, "b": 4.741, "c": 18.239}, "sites": [["Sr", "2a", 0, 0, 0], ["Sr", "4j", 0.5, 0, 0.1862], ["Pt", "4j", 0.5, 0, 0.3719], ["Si", "4i", 0, 0, 0.4332]], "relaxed_in": "r²SCAN", "before_relaxation": {"source": "a calculated one from the Alexandria database", "space_group": "Immm", "cell": {"a": 4.166, "b": 4.743, "c": 18.45}, "sites": [["Sr", "2a", 0, 0, 0], ["Sr", "4j", 0.5, 0, 0.1858], ["Pt", "4j", 0.5, 0, 0.3709], ["Si", "4i", 0, 0, 0.4344]]}}, "values": {"formation_energy_eV_per_atom": -0.837, "energy_above_hull_meV_per_atom": 115, "cohesive_energy_eV_per_atom": 4.56, "band_gap_eV": 0.0, "states_at_fermi_level_per_eV_per_atom": 0.65, "unenhanced_sommerfeld_coefficient_mJ_per_K2_per_mol_of_atoms": 1.52, "density_g_per_cm3": 6.52, "volume_Å3_per_atom": 25.81, "magnetic_order": "none", "formation_energy_with_spin_orbit_eV_per_atom": -0.822, "band_gap_with_spin_orbit_eV": 0.0, "states_at_fermi_level_with_spin_orbit_per_eV_per_atom": 0.64, "dimensions_of_bonding": 3, "is_polar": false, "nearest_neighbours_Å": {"Pt–Si": 2.37, "Sr–Si": 3.22, "Sr–Pt": 3.33}, "neighbours": {"Sr1": "4 Pt at 3.33 Å, 8 Si at 3.39 Å and 6 Sr (4 at 3.99 and 2 at 4.18 Å)", "Sr2": "2 Si at 3.22 Å, 5 Pt (4 at 3.33 and 1 at 3.39 Å) and 6 Sr (4 at 3.93 and 2 at 3.99 Å)", "Pt": "2 Si at 2.37 Å (124° apart) and 7 Sr (6 at 3.33 and 1 at 3.39 Å)", "Si": "2 Pt at 2.37 Å, 1 Si at 2.44 Å and 6 Sr (2 at 3.22 and 4 at 3.39 Å)"}, "lowest_mixture_of_other_formulas": [{"formula": "SrPtSi", "space_group": "P2_13", "share_of_atoms": 0.75, "formation_energy_eV_per_atom": -1.095, "structure_is_from": "the Materials Project"}, {"formula": "Sr3Pt", "space_group": "P6_322", "share_of_atoms": 0.143, "formation_energy_eV_per_atom": -0.571, "structure_is_from": "OQMD"}, {"formula": "Sr2Si", "space_group": "Pnma", "share_of_atoms": 0.107, "formation_energy_eV_per_atom": -0.463, "structure_is_from": "the Materials Project"}], "energy_above_that_mixture_meV_per_atom": 115}, "notes_on_the_results": {"notes": ["No moments survive from a start with parallel spins."]}, "run_times": {"relaxation_and_ground_state": ["The learned potential PET-MAD, first guess at the structure, which DFT may not use (7 atoms): 18 s on 4 vCPUs (AMD EPYC).", "Our DFT code, r²SCAN single point, 4 runs (7 atoms): from 9 s (240 k-points, light settings) to 16 s (240 k-points, spin-polarised, light settings) on 4 vCPUs (Intel Xeon), summing to 52 s.", "Our DFT code, r²SCAN relaxation, 2 runs (7 atoms): 7 s (243 k-points, 8 steps) and 19 s (512 k-points, 6 steps) on 16 vCPUs.", "Our DFT code, r²SCAN single point with band energies (7 atoms, 336 k-points, bands at 239 k-points): 14 s on 16 vCPUs (Intel Xeon).", "Our DFT code, r²SCAN single point with density of states (7 atoms, 144 k-points, 1,152-point k-mesh for the density of states): 15 s on 16 vCPUs (Intel Xeon).", "Our DFT code, r²SCAN+SOC single point with density of states (7 atoms, 144 k-points, 1,152-point k-mesh for the density of states): 25 s on 16 vCPUs (Intel Xeon).", "Together these used 26 vCPU-minutes."]}}